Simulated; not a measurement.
{"formula": "Rb4CePa3S12", "space_group": "Im-3m", "property": "electric field gradients and quadrupole couplings", "method": {"name": "r²SCAN+rVV10", "program": "dft", "known_error": "In our tests on 74 crystals, 83 quadrupole couplings of various elements lay typically 10% from the measured ones, and within 25% four times in five, though small ones can be far off."}, "notes": ["The gradients are for atoms at rest. Vzz is the tensor's principal value of largest size. A coupling is the size of eQVzz/h, for the isotope's tabulated quadrupole moment Q (Stone, IAEA, INDC(NDS)-0833, 2021). A site's number counts its element's sites in the structure's order.", "Spin–orbit coupling is left out, which can move the gradients at and beside Ce and Pa. In our tests it moved some heavy elements' by next to nothing, and Bi's in Bi₂Se₃ by over half.", "The remaining notes are on the crystal's structure and ground state.", "Few compounds of Pa have been made, so a missing competing phase is likelier than usual.", "r²SCAN leaves the 4f electron of trivalent Ce at the Fermi level, which can make an insulator a metal. A partly filled 4f shell has several states in r²SCAN, and a calculation can end in one that is up to 0.1 eV per atom above the lowest."], "caution": "Some of these results are doubtful; see the notes after them.", "values": {"sites": {"Rb": {"Vzz_1e21_V_per_m2": -0.01}, "Ce": {"Vzz_1e21_V_per_m2": 0.0}, "Pa": {"Vzz_1e21_V_per_m2": null}, "S1": {"Vzz_1e21_V_per_m2": -2.16, "asymmetry": 0.0, "isotope": "33S", "quadrupole_coupling_size_MHz": 3.63, "highest_NQR_line_MHz": 1.82}, "S2": {"Vzz_1e21_V_per_m2": -2.52, "asymmetry": 0.0, "isotope": "33S", "quadrupole_coupling_size_MHz": 4.22, "highest_NQR_line_MHz": 2.11}}}, "structure": {"cell": {"a": 10.524}, "sites": [["Rb", "8c", 0.25, 0.25, 0.25], ["Ce", "2a", 0, 0, 0], ["Pa", "6b", 0, 0.5, 0.5], ["S", "12d", 0.25, 0, 0.5], ["S", "12e", 0.2547, 0, 0]], "relaxed_in": "r²SCAN+rVV10", "starting_structure": "a calculated one from the Alexandria database"}, "ground_state": {"method": "r²SCAN+rVV10", "program": "dft", "energy_above_hull_meV_per_atom": 56, "magnetic_order": "none"}, "notes_on_the_results": {"notes": ["In 10²¹ V/m², Vzz comes out as −7.17 (asymmetry 0.00) at Pa. That isn't given as a value, since the f shell may be partly filled, and this calculation can't be relied on for which of its orbitals are filled.", "Among the atoms of Rb, Vzz lies along 4 different directions.", "At S1 and S2, a coarser mesh of k-points may change the gradient by up to a quarter, or by 0.04 × 10²¹ V/m² where it is small.", "At Rb the asymmetry comes out as 0.00, with Vzz along ⟨111⟩, and 87Rb's coupling and highest NQR line as 0.03 and 0.015 MHz. Only Vzz is given as a value, and it shows only that the gradient is near zero, since in a metal so small a one may be mostly the k-mesh's noise.", "The remaining notes are on the crystal's structure and ground state.", "The ground state's Fermi level lies about 0.2 eV below a gap of about 0.9 eV, with 1 hole between them for every 20 atoms."]}, "run_times": {"this_property": ["r²SCAN+rVV10 single point with electric field gradients, 2 runs (20 atoms): 60 s (7×7×7 k-mesh) and 61 s (6×6×6 k-mesh) on 16 vCPUs (Intel Xeon)."]}}